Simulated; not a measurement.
{"material": "amorphous Mg₀.₅Ta₀.₅O₁.₀₇N₀.₄₆ on GaN", "family": "amorphous insulators on GaN and silicon carbide", "design": {"channel": "GaN", "host": "Ta", "guest": "Mg", "share": 0.5, "nitrogen": 0.3}, "what": "one periodic stack of amorphous Mg₀.₅Ta₀.₅O₁.₀₇N₀.₄₆ and GaN(0001), with two interfaces", "formula": "Ga120Mg24Ta24H18N144O57", "method": "Quenched from the melt with the learned potential PET-MAD, and partly relaxed in r²SCAN with the channel's inner planes held. The barriers use this stack's line-up, HSE06 edges for the channel, and dielectric-dependent PBE0 edges for the vibrating glass. The channel is two mirrored halves, whose backs are capped with hydrogen and face each other across a gap.", "check_against_measurements": {"summary": "Barriers for holes were compared with 18 photoemission values from three groups, mostly of simple oxides on GaN. A change of insulator within one group's values was 0.63 eV off, against 1.03 eV for predicting no change, but among the metal oxides alone it was hardly better than predicting no change. Barriers for electrons failed the same check (1.6 eV off, no better than no change), and oxynitrides, the interface's own dipole and the other properties are unchecked.", "properties": {"barrier for holes": {"bar": "missed, with an error in a change of 0.63 eV, where 0.5 was allowed and predicting no change gives 1.03", "least_change_taken_as_resolved": "0.65 eV"}}, "failed": {"barrier for electrons": "an error in a change of 1.63 eV, against a bar of 0.50 and 1.60 for predicting no change"}}, "known_limit": "Against 12 measured cases on GaN and SiC, ten of this method's conduction edges were within about 0.8 eV, as often high as low. MgO's was about 3 eV too low, and that of an oxide of Al and Ti 1.5 eV too high. So a change in the barrier for electrons between insulators was no better than predicting none.", "caveats": ["By our own rule, a cell is partly crystallised if its cations' strongest Bragg peak is over half a perfect crystal's. Glassy ones have 0.15 to 0.4 of it, and some lie between.", "The hybrid's gaps of these glasses can miss those of real films by about 2 eV either way. Silica's is 9.9 eV against a measured 8.9 (Afanas'ev and Stesmans, 2000), and MgO's barriers on GaN are 2.3 eV for holes and 0.1 for electrons, against a measured 1.2 and 2.8 (Supardan and colleagues, 2019)."], "why_null": "On GaN, this method put the conduction edge about 3 eV too low for MgO, and 1.5 eV too high for an oxide of Al and Ti, so it gives no barrier for electrons for insulators like those.", "against_photoemission": "This very pair wasn't compared. In the check's MgO on GaN, the insulator's conduction edge over the channel's valence edge is 2.91 eV below one group's measured value, and the barrier for holes is 1.12 eV above one group's measured value. In the check's Ta₂O₅ on GaN, the insulator's conduction edge over the channel's valence edge is 0.78 eV above one group's measured value, and the barrier for holes is 0.44 eV above one group's measured value. Nitrogen moves the valence edge, and this design may miss by another amount.", "quench_ps": 14.1, "partly_crystallised": false, "strongest_bragg_peak_of_the_cations": 0.346, "barriers_ev": {"electrons": null, "holes": 0.158}, "r2scan_gap_at_one_k_point_ev": 1.833, "largest_force_left_ev_angstrom": 0.07, "structure_from_learned_potential": {"lattice_angstrom": [[9.567, 5.524, 0.0], [-9.567, 5.524, 0.0], [0.0, 0.0, 46.578]], "sites_fractional": [["Ga", 0.0007, 0.4983, 0.6033], ["Ga", 0.1728, 0.833, 0.5993], ["Ga", 0.0011, 0.003, 0.5999], ["Ga", 0.1635, 0.3298, 0.6023], ["Ga", 0.3332, 0.666, 0.6014], ["Ga", 0.3336, 0.1657, 0.6019], ["Ga", 0.501, 0.4994, 0.5938], ["Ga", 0.6652, 0.8368, 0.6035], ["Ga", 0.5025, 0.0033, 0.6042], ["Ga", 0.6701, 0.3347, 0.6047], ["Ga", 0.8351, 0.6659, 0.6032], ["Ga", 0.8329, 0.1671, 0.6038], ["N", 0.1661, 0.6632, 0.5878], ["N", 0.3372, 0.0014, 0.5879], ["N", 0.1688, 0.1678, 0.5878], ["N", 0.3321, 0.4979, 0.5882], ["N", 0.4986, 0.8342, 0.5889], ["N", 0.5044, 0.334, 0.5879], ["N", 0.6681, 0.6702, 0.5893], ["N", 0.8324, 0.0002, 0.5888], ["N", 0.6683, 0.1683, 0.5891], ["N", 0.8343, 0.5004, 0.589], ["N", 0.0024, 0.8342, 0.5885], ["N", 0.9989, 0.3304, 0.5884], ["Ga", 0.1657, 0.6653, 0.5461], ["Ga", 0.3347, 0.0003, 0.5464], ["Ga", 0.1674, 0.1672, 0.5462], ["Ga", 0.3311, 0.4996, 0.5455], ["Ga", 0.4999, 0.8343, 0.547], ["Ga", 0.5012, 0.3312, 0.5457], ["Ga", 0.6694, 0.6697, 0.546], ["Ga", 0.8328, 0.0008, 0.5467], ["Ga", 0.667, 0.1669, 0.5473], ["Ga", 0.8334, 0.4995, 0.5472], ["Ga", 0.0003, 0.8334, 0.5464], ["Ga", 0.999, 0.3325, 0.5468], ["N", 0.0, 0.5, 0.5329], ["N", 0.1667, 0.8333, 0.5329], ["N", 0.0, 0.0, 0.5329], ["N", 0.1667, 0.3333, 0.5329], ["N", 0.3333, 0.6667, 0.5329], ["N", 0.3333, 0.1667, 0.5329], ["N", 0.5, 0.5, 0.5329], ["N", 0.6667, 0.8333, 0.5329], ["N", 0.5, 0.0, 0.5329], ["N", 0.6667, 0.3333, 0.5329], ["N", 0.8333, 0.6667, 0.5329], ["N", 0.8333, 0.1667, 0.5329], ["Ga", 0.0, 0.5, 0.4909], ["Ga", 0.1667, 0.8333, 0.4909], ["Ga", 0.0, 0.0, 0.4909], ["Ga", 0.1667, 0.3333, 0.4909], ["Ga", 0.3333, 0.6667, 0.4909], ["Ga", 0.3333, 0.1667, 0.4909], ["Ga", 0.5, 0.5, 0.4909], ["Ga", 0.6667, 0.8333, 0.4909], ["Ga", 0.5, 0.0, 0.4909], ["Ga", 0.6667, 0.3333, 0.4909], ["Ga", 0.8333, 0.6667, 0.4909], ["Ga", 0.8333, 0.1667, 0.4909], ["N", 0.1667, 0.6667, 0.4771], ["N", 0.3333, 1.0, 0.4771], ["N", 0.1667, 0.1667, 0.4771], ["N", 0.3333, 0.5, 0.4771], ["N", 0.5, 0.8333, 0.4771], ["N", 0.5, 0.3333, 0.4771], ["N", 0.6667, 0.6667, 0.4771], ["N", 0.8333, 1.0, 0.4771], ["N", 0.6667, 0.1667, 0.4771], ["N", 0.8333, 0.5, 0.4771], ["N", 0.0, 0.8333, 0.4771], ["N", 1.0, 0.3333, 0.4771], ["Ga", 0.1667, 0.6667, 0.4351], ["Ga", 0.3333, 1.0, 0.4351], ["Ga", 0.1667, 0.1667, 0.4351], ["Ga", 0.3333, 0.5, 0.4351], ["Ga", 0.5, 0.8333, 0.4351], ["Ga", 0.5, 0.3333, 0.4351], ["Ga", 0.6667, 0.6667, 0.4351], ["Ga", 0.8333, 1.0, 0.4351], ["Ga", 0.6667, 0.1667, 0.4351], ["Ga", 0.8333, 0.5, 0.4351], ["Ga", 0.0, 0.8333, 0.4351], ["Ga", 1.0, 0.3333, 0.4351], ["N", 0.0, 0.5, 0.4214], ["N", 0.1667, 0.8333, 0.4214], ["N", 0.0, 0.0, 0.4214], ["N", 0.1667, 0.3333, 0.4214], ["N", 0.3333, 0.6667, 0.4214], ["N", 0.3333, 0.1667, 0.4214], ["N", 0.5, 0.5, 0.4214], ["N", 0.6667, 0.8333, 0.4214], ["N", 0.5, 0.0, 0.4214], ["N", 0.6667, 0.3333, 0.4214], ["N", 0.8333, 0.6667, 0.4214], ["N", 0.8333, 0.1667, 0.4214], ["Ga", 0.0, 0.5, 0.3793], ["Ga", 0.1667, 0.8333, 0.3793], ["Ga", 0.0, 0.0, 0.3793], ["Ga", 0.1667, 0.3333, 0.3793], ["Ga", 0.3333, 0.6667, 0.3793], ["Ga", 0.3333, 0.1667, 0.3793], ["Ga", 0.5, 0.5, 0.3793], ["Ga", 0.6667, 0.8333, 0.3793], ["Ga", 0.5, 0.0, 0.3793], ["Ga", 0.6667, 0.3333, 0.3793], ["Ga", 0.8333, 0.6667, 0.3793], ["Ga", 0.8333, 0.1667, 0.3793], ["N", 0.1667, 0.6667, 0.3656], ["N", 0.3333, 1.0, 0.3656], ["N", 0.1667, 0.1667, 0.3656], ["N", 0.3333, 0.5, 0.3656], ["N", 0.5, 0.8333, 0.3656], ["N", 0.5, 0.3333, 0.3656], ["N", 0.6667, 0.6667, 0.3656], ["N", 0.8333, 1.0, 0.3656], ["N", 0.6667, 0.1667, 0.3656], ["N", 0.8333, 0.5, 0.3656], ["N", 0.0, 0.8333, 0.3656], ["N", 1.0, 0.3333, 0.3656], ["H", 0.3333, 1.0, 0.3437], ["H", 0.1667, 0.1667, 0.3437], ["H", 0.3333, 0.5, 0.3437], ["H", 0.5, 0.8333, 0.3437], ["H", 0.6667, 0.6667, 0.3437], ["H", 0.6667, 0.1667, 0.3437], ["H", 0.8333, 0.5, 0.3437], ["H", 0.0, 0.8333, 0.3437], ["H", 1.0, 0.3333, 0.3437], ["Ga", 0.0066, 0.5043, 0.0001], ["Ga", 0.1695, 0.8364, 0.0003], ["Ga", 0.0014, 0.0039, 0.9985], ["Ga", 0.1684, 0.335, 0.0003], ["Ga", 0.3378, 0.6731, 0.0003], ["Ga", 0.3316, 0.1675, 0.9982], ["Ga", 0.5022, 0.5007, 0.0038], ["Ga", 0.6692, 0.8362, 0.9977], ["Ga", 0.5029, 0.0041, 0.9987], ["Ga", 0.6676, 0.3365, 0.9997], ["Ga", 0.8358, 0.6712, 0.0001], ["Ga", 0.8354, 0.1679, 0.0007], ["N", 0.1712, 0.6706, 0.0147], ["N", 0.3362, 0.0032, 0.0135], ["N", 0.1664, 0.1683, 0.0136], ["N", 0.3342, 0.5039, 0.0137], ["N", 0.504, 0.8378, 0.0132], ["N", 0.5, 0.3311, 0.0142], ["N", 0.6703, 0.6712, 0.014], ["N", 0.835, 0.0007, 0.0138], ["N", 0.6686, 0.171, 0.0132], ["N", 0.8366, 0.5035, 0.0127], ["N", 0.0012, 0.8368, 0.013], ["N", 0.0025, 0.3359, 0.0144], ["Ga", 0.1674, 0.6673, 0.0561], ["Ga", 0.3341, 0.0007, 0.0553], ["Ga", 0.1667, 0.1664, 0.0554], ["Ga", 0.3326, 0.5005, 0.056], ["Ga", 0.501, 0.8344, 0.0553], ["Ga", 0.4996, 0.3316, 0.0559], ["Ga", 0.6681, 0.6687, 0.0559], ["Ga", 0.8337, 0.9997, 0.0554], ["Ga", 0.6668, 0.167, 0.0554], ["Ga", 0.834, 0.5003, 0.0554], ["Ga", 0.0003, 0.8343, 0.0554], ["Ga", 0.0004, 0.3334, 0.0559], ["N", 0.0, 0.5, 0.0695], ["N", 0.1667, 0.8333, 0.0695], ["N", 0.0, 0.0, 0.0695], ["N", 0.1667, 0.3333, 0.0695], ["N", 0.3333, 0.6667, 0.0695], ["N", 0.3333, 0.1667, 0.0695], ["N", 0.5, 0.5, 0.0695], ["N", 0.6667, 0.8333, 0.0695], ["N", 0.5, 0.0, 0.0695], ["N", 0.6667, 0.3333, 0.0695], ["N", 0.8333, 0.6667, 0.0695], ["N", 0.8333, 0.1667, 0.0695], ["Ga", 0.0, 0.5, 0.1115], ["Ga", 0.1667, 0.8333, 0.1115], ["Ga", 0.0, 0.0, 0.1115], ["Ga", 0.1667, 0.3333, 0.1115], ["Ga", 0.3333, 0.6667, 0.1115], ["Ga", 0.3333, 0.1667, 0.1115], ["Ga", 0.5, 0.5, 0.1115], ["Ga", 0.6667, 0.8333, 0.1115], ["Ga", 0.5, 0.0, 0.1115], ["Ga", 0.6667, 0.3333, 0.1115], ["Ga", 0.8333, 0.6667, 0.1115], ["Ga", 0.8333, 0.1667, 0.1115], ["N", 0.1667, 0.6667, 0.1253], ["N", 0.3333, 1.0, 0.1253], ["N", 0.1667, 0.1667, 0.1253], ["N", 0.3333, 0.5, 0.1253], ["N", 0.5, 0.8333, 0.1253], ["N", 0.5, 0.3333, 0.1253], ["N", 0.6667, 0.6667, 0.1253], ["N", 0.8333, 1.0, 0.1253], ["N", 0.6667, 0.1667, 0.1253], ["N", 0.8333, 0.5, 0.1253], ["N", 0.0, 0.8333, 0.1253], ["N", 1.0, 0.3333, 0.1253], ["Ga", 0.1667, 0.6667, 0.1673], ["Ga", 0.3333, 1.0, 0.1673], ["Ga", 0.1667, 0.1667, 0.1673], ["Ga", 0.3333, 0.5, 0.1673], ["Ga", 0.5, 0.8333, 0.1673], ["Ga", 0.5, 0.3333, 0.1673], ["Ga", 0.6667, 0.6667, 0.1673], ["Ga", 0.8333, 1.0, 0.1673], ["Ga", 0.6667, 0.1667, 0.1673], ["Ga", 0.8333, 0.5, 0.1673], ["Ga", 0.0, 0.8333, 0.1673], ["Ga", 1.0, 0.3333, 0.1673], ["N", 0.0, 0.5, 0.181], ["N", 0.1667, 0.8333, 0.181], ["N", 0.0, 0.0, 0.181], ["N", 0.1667, 0.3333, 0.181], ["N", 0.3333, 0.6667, 0.181], ["N", 0.3333, 0.1667, 0.181], ["N", 0.5, 0.5, 0.181], ["N", 0.6667, 0.8333, 0.181], ["N", 0.5, 0.0, 0.181], ["N", 0.6667, 0.3333, 0.181], ["N", 0.8333, 0.6667, 0.181], ["N", 0.8333, 0.1667, 0.181], ["Ga", 0.0, 0.5, 0.223], ["Ga", 0.1667, 0.8333, 0.223], ["Ga", 0.0, 0.0, 0.223], ["Ga", 0.1667, 0.3333, 0.223], ["Ga", 0.3333, 0.6667, 0.223], ["Ga", 0.3333, 0.1667, 0.223], ["Ga", 0.5, 0.5, 0.223], ["Ga", 0.6667, 0.8333, 0.223], ["Ga", 0.5, 0.0, 0.223], ["Ga", 0.6667, 0.3333, 0.223], ["Ga", 0.8333, 0.6667, 0.223], ["Ga", 0.8333, 0.1667, 0.223], ["N", 0.1667, 0.6667, 0.2368], ["N", 0.3333, 1.0, 0.2368], ["N", 0.1667, 0.1667, 0.2368], ["N", 0.3333, 0.5, 0.2368], ["N", 0.5, 0.8333, 0.2368], ["N", 0.5, 0.3333, 0.2368], ["N", 0.6667, 0.6667, 0.2368], ["N", 0.8333, 1.0, 0.2368], ["N", 0.6667, 0.1667, 0.2368], ["N", 0.8333, 0.5, 0.2368], ["N", 0.0, 0.8333, 0.2368], ["N", 1.0, 0.3333, 0.2368], ["H", 0.3333, 1.0, 0.2587], ["H", 0.1667, 0.1667, 0.2587], ["H", 0.3333, 0.5, 0.2587], ["H", 0.5, 0.8333, 0.2587], ["H", 0.6667, 0.6667, 0.2587], ["H", 0.6667, 0.1667, 0.2587], ["H", 0.8333, 0.5, 0.2587], ["H", 0.0, 0.8333, 0.2587], ["H", 1.0, 0.3333, 0.2587], ["Ta", 0.8451, 0.3537, 0.6678], ["O", 0.8505, 0.8263, 0.8222], ["Ta", 0.1795, 0.6816, 0.9403], ["O", 0.8764, 0.0542, 0.8569], ["Ta", 0.6668, 0.9878, 0.6707], ["N", 0.1365, 0.3954, 0.8002], ["N", 0.4106, 0.5146, 0.8587], ["O", 0.6966, 0.0302, 0.9124], ["O", 0.7773, 0.7139, 0.7674], ["N", 0.7597, 0.5694, 0.846], ["O", 0.0842, 0.3554, 0.8605], ["O", 0.0132, 0.0046, 0.6407], ["Mg", 0.8421, 0.4184, 0.785], ["O", 0.4926, 0.1574, 0.9125], ["O", 0.1958, 0.6591, 0.6881], ["Ta", 0.1906, 0.8291, 0.8795], ["Ta", 0.2118, 0.0471, 0.7226], ["Mg", 0.362, 0.5132, 0.9432], ["O", 0.2888, 0.4505, 0.6894], ["Mg", 0.3397, 0.0129, 0.9413], ["N", 0.5071, 0.0168, 0.645], ["N", 0.3637, 0.1906, 0.7446], ["O", 0.655, 0.3861, 0.7966], ["O", 0.3162, 0.789, 0.8524], ["O", 0.5164, 0.3266, 0.8631], ["Mg", 0.6645, 0.1854, 0.9351], ["O", 0.8289, 0.1585, 0.6443], ["Mg", 0.622, 0.5443, 0.7874], ["O", 0.5358, 0.8803, 0.814], ["O", 0.0454, 0.6277, 0.8591], ["O", 0.2359, 0.8775, 0.736], ["N", 0.6023, 0.0725, 0.7585], ["Mg", 0.5681, 0.2589, 0.7632], ["Mg", 0.9939, 0.1509, 0.6663], ["O", 0.5078, 0.0171, 0.9589], ["O", 0.0185, 0.957, 0.7448], ["Mg", 0.1302, 0.3153, 0.7176], ["N", 0.0049, 0.4717, 0.643], ["O", 0.6664, 0.3578, 0.9582], ["N", 0.7289, 0.5096, 0.9024], ["Mg", 0.2996, 0.2976, 0.6662], ["O", 0.0424, 0.829, 0.7963], ["O", 0.6536, 0.8604, 0.6422], ["N", 0.3637, 0.1853, 0.641], ["Mg", 0.8721, 0.8687, 0.7126], ["N", 0.1675, 0.8222, 0.9599], ["O", 0.3025, 0.9383, 0.7986], ["Ta", 0.6748, 0.0512, 0.7933], ["O", 0.8378, 0.3618, 0.8558], ["O", 0.3517, 0.6854, 0.9584], ["N", 0.8446, 0.4857, 0.6947], ["Mg", 0.5052, 0.7073, 0.8357], ["O", 0.7035, 0.1736, 0.6908], ["Mg", 0.1644, 0.9989, 0.8216], ["O", 0.8463, 0.2452, 0.7991], ["O", 0.0031, 0.1904, 0.9145], ["Ta", 0.5962, 0.5537, 0.8741], ["O", 0.3148, 0.6473, 0.6408], ["Ta", 0.297, 0.5257, 0.7794], ["Ta", 0.41, 0.9546, 0.8293], ["Mg", 0.4407, 0.9602, 0.7271], ["O", 0.8844, 0.8948, 0.9075], ["O", 0.1738, 0.8326, 0.6401], ["O", 0.007, 0.3326, 0.6885], ["O", 0.8223, 0.6671, 0.958], ["Ta", 0.9385, 0.6914, 0.8307], ["Ta", 0.8215, 0.9997, 0.9354], ["O", 0.5073, 0.4968, 0.9644], ["Mg", 0.7096, 0.5327, 0.6708], ["N", 0.8822, 0.3566, 0.9112], ["O", 0.2005, 0.9694, 0.9071], ["N", 0.8486, 0.178, 0.9601], ["N", 0.5887, 0.4616, 0.7447], ["Mg", 0.5143, 0.8671, 0.9367], ["O", 0.5886, 0.127, 0.8239], ["Mg", 0.1665, 0.1703, 0.9374], ["Ta", 0.1749, 0.5036, 0.6665], ["Ta", 0.0183, 0.8437, 0.6543], ["O", 0.0827, 0.0978, 0.7984], ["O", 0.9845, 0.237, 0.7476], ["O", 0.307, 0.1514, 0.9597], ["Ta", 0.4224, 0.3671, 0.7253], ["O", 0.0435, 0.8547, 0.6941], ["O", 0.5291, 0.5448, 0.9143], ["Mg", 0.1536, 0.7647, 0.7734], ["O", 0.2202, 0.5001, 0.9132], ["Mg", 0.0326, 0.4596, 0.8333], ["O", 0.7688, 0.3616, 0.7462], ["O", 0.985, 0.5725, 0.8061], ["Mg", 0.8958, 0.2168, 0.8788], ["N", 0.679, 0.3374, 0.6458], ["O", 0.9741, 0.6441, 0.7463], ["O", 0.3179, 0.8123, 0.9099], ["Mg", 0.0015, 0.8382, 0.9357], ["O", 0.0413, 0.677, 0.9097], ["N", 0.8488, 0.6894, 0.6433], ["Ta", 0.9983, 0.2073, 0.7867], ["O", 0.4713, 0.5917, 0.798], ["N", 0.8171, 0.0035, 0.7831], ["Mg", 0.6611, 0.3345, 0.8364], ["Mg", 0.3434, 0.8228, 0.664], ["O", 0.7599, 0.6668, 0.7055], ["O", 0.4954, 0.3644, 0.6873], ["Mg", 0.0975, 0.7174, 0.7131], ["Ta", 0.7948, 0.5452, 0.7299], ["O", 0.2973, 0.4277, 0.7454], ["Ta", 0.4924, 0.1695, 0.6635], ["N", 0.3184, 0.0278, 0.8551], ["N", 0.6806, 0.8599, 0.9577], ["N", 0.1703, 0.1633, 0.6991], ["Ta", 0.2472, 0.4064, 0.8813], ["O", 0.1771, 0.3395, 0.9596], ["O", 0.5079, 0.8865, 0.6942], ["N", 0.2712, 0.2576, 0.8969], ["O", 0.2671, 0.6683, 0.7705], ["N", 0.0357, 0.8548, 0.8584], ["Ta", 0.8611, 0.8871, 0.8656], ["Ta", 0.9084, 0.8872, 0.7817], ["Ta", 0.999, 0.3313, 0.9403], ["Ta", 0.8841, 0.4964, 0.8875], ["O", 0.825, 0.9963, 0.691], ["O", 0.3716, 0.0568, 0.696], ["N", 0.6649, 0.7473, 0.8656], ["Ta", 0.6627, 0.5143, 0.9411], ["Mg", 0.7878, 0.2053, 0.7311], ["O", 0.9961, 0.0016, 0.9577], ["Ta", 0.3821, 0.1763, 0.8852], ["O", 0.1647, 0.3261, 0.6419], ["N", 0.0457, 0.5112, 0.9602]]}, "structure_after_r2scan": {"lattice_angstrom": [[9.567, 5.524, 0.0], [-9.567, 5.524, 0.0], [0.0, 0.0, 46.578]], "sites_fractional": [["Ga", 0.9999, 0.4962, 0.6042], ["Ga", 0.1724, 0.8314, 0.5998], ["Ga", 0.0003, 0.0016, 0.6003], ["Ga", 0.1629, 0.3282, 0.6024], ["Ga", 0.3324, 0.6638, 0.602], ["Ga", 0.3329, 0.1634, 0.6019], ["Ga", 0.5001, 0.4978, 0.5944], ["Ga", 0.664, 0.835, 0.6036], ["Ga", 0.5016, 0.0016, 0.6046], ["Ga", 0.6697, 0.3323, 0.6052], ["Ga", 0.8339, 0.6635, 0.6032], ["Ga", 0.8318, 0.1649, 0.6041], ["N", 0.1654, 0.6615, 0.5882], ["N", 0.3364, 0.9992, 0.5879], ["N", 0.168, 0.1662, 0.5879], ["N", 0.3315, 0.4965, 0.5884], ["N", 0.4974, 0.8321, 0.589], ["N", 0.5037, 0.3325, 0.5882], ["N", 0.6673, 0.6687, 0.5893], ["N", 0.8316, 0.9984, 0.5889], ["N", 0.6677, 0.1664, 0.5892], ["N", 0.8338, 0.4982, 0.5892], ["N", 0.0022, 0.8331, 0.5886], ["N", 0.9981, 0.3288, 0.5886], ["Ga", 0.1656, 0.665, 0.5466], ["Ga", 0.3347, 1.0, 0.5465], ["Ga", 0.1671, 0.167, 0.5464], ["Ga", 0.3309, 0.4995, 0.5458], ["Ga", 0.4996, 0.8342, 0.5472], ["Ga", 0.5013, 0.3312, 0.546], ["Ga", 0.6692, 0.6696, 0.5463], ["Ga", 0.8328, 0.0008, 0.5469], ["Ga", 0.6669, 0.1666, 0.5476], ["Ga", 0.8335, 0.499, 0.5475], ["Ga", 0.0004, 0.8333, 0.5466], ["Ga", 0.9988, 0.3324, 0.5471], ["N", 0.0, 0.5, 0.5329], ["N", 0.1667, 0.8333, 0.5329], ["N", 0.0, 0.0, 0.5329], ["N", 0.1667, 0.3333, 0.5329], ["N", 0.3333, 0.6667, 0.5329], ["N", 0.3333, 0.1667, 0.5329], ["N", 0.5, 0.5, 0.5329], ["N", 0.6667, 0.8333, 0.5329], ["N", 0.5, 0.0, 0.5329], ["N", 0.6667, 0.3333, 0.5329], ["N", 0.8333, 0.6667, 0.5329], ["N", 0.8333, 0.1667, 0.5329], ["Ga", 0.0, 0.5, 0.4909], ["Ga", 0.1667, 0.8333, 0.4909], ["Ga", 0.0, 0.0, 0.4909], ["Ga", 0.1667, 0.3333, 0.4909], ["Ga", 0.3333, 0.6667, 0.4909], ["Ga", 0.3333, 0.1667, 0.4909], ["Ga", 0.5, 0.5, 0.4909], ["Ga", 0.6667, 0.8333, 0.4909], ["Ga", 0.5, 0.0, 0.4909], ["Ga", 0.6667, 0.3333, 0.4909], ["Ga", 0.8333, 0.6667, 0.4909], ["Ga", 0.8333, 0.1667, 0.4909], ["N", 0.1667, 0.6667, 0.4771], ["N", 0.3333, 1.0, 0.4771], ["N", 0.1667, 0.1667, 0.4771], ["N", 0.3333, 0.5, 0.4771], ["N", 0.5, 0.8333, 0.4771], ["N", 0.5, 0.3333, 0.4771], ["N", 0.6667, 0.6667, 0.4771], ["N", 0.8333, 1.0, 0.4771], ["N", 0.6667, 0.1667, 0.4771], ["N", 0.8333, 0.5, 0.4771], ["N", 0.0, 0.8333, 0.4771], ["N", 1.0, 0.3333, 0.4771], ["Ga", 0.1667, 0.6667, 0.4351], ["Ga", 0.3333, 1.0, 0.4351], ["Ga", 0.1667, 0.1667, 0.4351], ["Ga", 0.3333, 0.5, 0.4351], ["Ga", 0.5, 0.8333, 0.4351], ["Ga", 0.5, 0.3333, 0.4351], ["Ga", 0.6667, 0.6667, 0.4351], ["Ga", 0.8333, 1.0, 0.4351], ["Ga", 0.6667, 0.1667, 0.4351], ["Ga", 0.8333, 0.5, 0.4351], ["Ga", 0.0, 0.8333, 0.4351], ["Ga", 1.0, 0.3333, 0.4351], ["N", 0.0, 0.5, 0.4214], ["N", 0.1667, 0.8333, 0.4214], ["N", 0.0, 0.0, 0.4214], ["N", 0.1667, 0.3333, 0.4214], ["N", 0.3333, 0.6667, 0.4214], ["N", 0.3333, 0.1667, 0.4214], ["N", 0.5, 0.5, 0.4214], ["N", 0.6667, 0.8333, 0.4214], ["N", 0.5, 0.0, 0.4214], ["N", 0.6667, 0.3333, 0.4214], ["N", 0.8333, 0.6667, 0.4214], ["N", 0.8333, 0.1667, 0.4214], ["Ga", 0.0, 0.5, 0.3793], ["Ga", 0.1667, 0.8333, 0.3793], ["Ga", 0.0, 0.0, 0.3793], ["Ga", 0.1667, 0.3333, 0.3793], ["Ga", 0.3333, 0.6667, 0.3793], ["Ga", 0.3333, 0.1667, 0.3793], ["Ga", 0.5, 0.5, 0.3793], ["Ga", 0.6667, 0.8333, 0.3793], ["Ga", 0.5, 0.0, 0.3793], ["Ga", 0.6667, 0.3333, 0.3793], ["Ga", 0.8333, 0.6667, 0.3793], ["Ga", 0.8333, 0.1667, 0.3793], ["N", 0.1667, 0.6667, 0.3656], ["N", 0.3333, 1.0, 0.3656], ["N", 0.1667, 0.1667, 0.3656], ["N", 0.3333, 0.5, 0.3656], ["N", 0.5, 0.8333, 0.3656], ["N", 0.5, 0.3333, 0.3656], ["N", 0.6667, 0.6667, 0.3656], ["N", 0.8333, 1.0, 0.3656], ["N", 0.6667, 0.1667, 0.3656], ["N", 0.8333, 0.5, 0.3656], ["N", 0.0, 0.8333, 0.3656], ["N", 1.0, 0.3333, 0.3656], ["H", 0.3333, 1.0, 0.3437], ["H", 0.1667, 0.1667, 0.3437], ["H", 0.3333, 0.5, 0.3437], ["H", 0.5, 0.8333, 0.3437], ["H", 0.6667, 0.6667, 0.3437], ["H", 0.6667, 0.1667, 0.3437], ["H", 0.8333, 0.5, 0.3437], ["H", 0.0, 0.8333, 0.3437], ["H", 1.0, 0.3333, 0.3437], ["Ga", 0.0038, 0.5021, 0.0003], ["Ga", 0.1667, 0.8348, 0.0005], ["Ga", 0.9986, 0.002, 0.9985], ["Ga", 0.1656, 0.3336, 0.0004], ["Ga", 0.3352, 0.6718, 0.0002], ["Ga", 0.3292, 0.1661, 0.9986], ["Ga", 0.499, 0.4991, 0.0042], ["Ga", 0.6666, 0.8352, 0.9979], ["Ga", 0.5004, 0.0028, 0.9988], ["Ga", 0.6646, 0.3351, 0.0001], ["Ga", 0.8331, 0.6694, 0.0003], ["Ga", 0.8335, 0.167, 0.0007], ["N", 0.1689, 0.6691, 0.0147], ["N", 0.334, 0.0017, 0.0136], ["N", 0.1638, 0.1667, 0.0137], ["N", 0.3315, 0.5029, 0.0139], ["N", 0.5015, 0.8368, 0.0133], ["N", 0.4974, 0.3298, 0.0145], ["N", 0.6679, 0.67, 0.014], ["N", 0.833, 0.9998, 0.0138], ["N", 0.6665, 0.1697, 0.0132], ["N", 0.8344, 0.5023, 0.0129], ["N", 0.9987, 0.8355, 0.0131], ["N", 0.0003, 0.3344, 0.0146], ["Ga", 0.1673, 0.6671, 0.0559], ["Ga", 0.3339, 0.0005, 0.0552], ["Ga", 0.1661, 0.1663, 0.0553], ["Ga", 0.332, 0.5005, 0.056], ["Ga", 0.5006, 0.8342, 0.0552], ["Ga", 0.4992, 0.3313, 0.056], ["Ga", 0.6678, 0.6687, 0.0558], ["Ga", 0.8336, 0.9997, 0.0553], ["Ga", 0.6664, 0.1667, 0.0554], ["Ga", 0.8337, 0.5003, 0.0554], ["Ga", 1.0, 0.8342, 0.0554], ["Ga", 0.0001, 0.3333, 0.0559], ["N", 0.0, 0.5, 0.0695], ["N", 0.1667, 0.8333, 0.0695], ["N", 0.0, 0.0, 0.0695], ["N", 0.1667, 0.3333, 0.0695], ["N", 0.3333, 0.6667, 0.0695], ["N", 0.3333, 0.1667, 0.0695], ["N", 0.5, 0.5, 0.0695], ["N", 0.6667, 0.8333, 0.0695], ["N", 0.5, 0.0, 0.0695], ["N", 0.6667, 0.3333, 0.0695], ["N", 0.8333, 0.6667, 0.0695], ["N", 0.8333, 0.1667, 0.0695], ["Ga", 0.0, 0.5, 0.1115], ["Ga", 0.1667, 0.8333, 0.1115], ["Ga", 0.0, 0.0, 0.1115], ["Ga", 0.1667, 0.3333, 0.1115], ["Ga", 0.3333, 0.6667, 0.1115], ["Ga", 0.3333, 0.1667, 0.1115], ["Ga", 0.5, 0.5, 0.1115], ["Ga", 0.6667, 0.8333, 0.1115], ["Ga", 0.5, 0.0, 0.1115], ["Ga", 0.6667, 0.3333, 0.1115], ["Ga", 0.8333, 0.6667, 0.1115], ["Ga", 0.8333, 0.1667, 0.1115], ["N", 0.1667, 0.6667, 0.1253], ["N", 0.3333, 1.0, 0.1253], ["N", 0.1667, 0.1667, 0.1253], ["N", 0.3333, 0.5, 0.1253], ["N", 0.5, 0.8333, 0.1253], ["N", 0.5, 0.3333, 0.1253], ["N", 0.6667, 0.6667, 0.1253], ["N", 0.8333, 1.0, 0.1253], ["N", 0.6667, 0.1667, 0.1253], ["N", 0.8333, 0.5, 0.1253], ["N", 0.0, 0.8333, 0.1253], ["N", 1.0, 0.3333, 0.1253], ["Ga", 0.1667, 0.6667, 0.1673], ["Ga", 0.3333, 1.0, 0.1673], ["Ga", 0.1667, 0.1667, 0.1673], ["Ga", 0.3333, 0.5, 0.1673], ["Ga", 0.5, 0.8333, 0.1673], ["Ga", 0.5, 0.3333, 0.1673], ["Ga", 0.6667, 0.6667, 0.1673], ["Ga", 0.8333, 1.0, 0.1673], ["Ga", 0.6667, 0.1667, 0.1673], ["Ga", 0.8333, 0.5, 0.1673], ["Ga", 0.0, 0.8333, 0.1673], ["Ga", 1.0, 0.3333, 0.1673], ["N", 0.0, 0.5, 0.181], ["N", 0.1667, 0.8333, 0.181], ["N", 0.0, 0.0, 0.181], ["N", 0.1667, 0.3333, 0.181], ["N", 0.3333, 0.6667, 0.181], ["N", 0.3333, 0.1667, 0.181], ["N", 0.5, 0.5, 0.181], ["N", 0.6667, 0.8333, 0.181], ["N", 0.5, 0.0, 0.181], ["N", 0.6667, 0.3333, 0.181], ["N", 0.8333, 0.6667, 0.181], ["N", 0.8333, 0.1667, 0.181], ["Ga", 0.0, 0.5, 0.223], ["Ga", 0.1667, 0.8333, 0.223], ["Ga", 0.0, 0.0, 0.223], ["Ga", 0.1667, 0.3333, 0.223], ["Ga", 0.3333, 0.6667, 0.223], ["Ga", 0.3333, 0.1667, 0.223], ["Ga", 0.5, 0.5, 0.223], ["Ga", 0.6667, 0.8333, 0.223], ["Ga", 0.5, 0.0, 0.223], ["Ga", 0.6667, 0.3333, 0.223], ["Ga", 0.8333, 0.6667, 0.223], ["Ga", 0.8333, 0.1667, 0.223], ["N", 0.1667, 0.6667, 0.2368], ["N", 0.3333, 1.0, 0.2368], ["N", 0.1667, 0.1667, 0.2368], ["N", 0.3333, 0.5, 0.2368], ["N", 0.5, 0.8333, 0.2368], ["N", 0.5, 0.3333, 0.2368], ["N", 0.6667, 0.6667, 0.2368], ["N", 0.8333, 1.0, 0.2368], ["N", 0.6667, 0.1667, 0.2368], ["N", 0.8333, 0.5, 0.2368], ["N", 0.0, 0.8333, 0.2368], ["N", 1.0, 0.3333, 0.2368], ["H", 0.3333, 1.0, 0.2587], ["H", 0.1667, 0.1667, 0.2587], ["H", 0.3333, 0.5, 0.2587], ["H", 0.5, 0.8333, 0.2587], ["H", 0.6667, 0.6667, 0.2587], ["H", 0.6667, 0.1667, 0.2587], ["H", 0.8333, 0.5, 0.2587], ["H", 0.0, 0.8333, 0.2587], ["H", 1.0, 0.3333, 0.2587], ["Ta", 0.8403, 0.3485, 0.6684], ["O", 0.8309, 0.8033, 0.822], ["Ta", 0.1689, 0.6778, 0.9403], ["O", 0.8595, 0.038, 0.857], ["Ta", 0.6615, 0.9809, 0.6708], ["N", 0.1206, 0.3801, 0.8005], ["N", 0.3935, 0.5033, 0.8604], ["O", 0.6929, 0.0288, 0.9118], ["O", 0.7664, 0.7004, 0.7662], ["N", 0.7526, 0.5556, 0.8497], ["O", 0.0671, 0.338, 0.8608], ["O", 0.0087, 0.9997, 0.6409], ["Mg", 0.8247, 0.4039, 0.7856], ["O", 0.4842, 0.1505, 0.9123], ["O", 0.1924, 0.6497, 0.689], ["Ta", 0.1789, 0.8206, 0.8791], ["Ta", 0.1986, 0.0353, 0.7232], ["Mg", 0.3534, 0.5087, 0.9429], ["O", 0.2855, 0.4396, 0.6906], ["Mg", 0.3336, 0.009, 0.9413], ["N", 0.5035, 0.011, 0.6454], ["N", 0.3495, 0.1809, 0.7448], ["O", 0.6402, 0.3803, 0.7971], ["O", 0.3014, 0.7813, 0.8527], ["O", 0.5021, 0.3163, 0.8632], ["Mg", 0.658, 0.1828, 0.9348], ["O", 0.8253, 0.1521, 0.6444], ["Mg", 0.604, 0.5349, 0.786], ["O", 0.5207, 0.8681, 0.8145], ["O", 0.0343, 0.6167, 0.8598], ["O", 0.2228, 0.866, 0.7354], ["N", 0.5877, 0.0616, 0.7586], ["Mg", 0.5503, 0.2481, 0.764], ["Mg", 0.9866, 0.1421, 0.6668], ["O", 0.5021, 0.0132, 0.9589], ["O", 0.0086, 0.9456, 0.745], ["Mg", 0.1155, 0.3001, 0.7184], ["N", 0.0027, 0.4673, 0.6437], ["O", 0.6583, 0.354, 0.9593], ["N", 0.7125, 0.4947, 0.9038], ["Mg", 0.291, 0.2851, 0.6665], ["O", 0.0284, 0.8159, 0.7968], ["O", 0.6486, 0.8534, 0.6423], ["N", 0.3546, 0.1745, 0.6412], ["Mg", 0.8618, 0.8567, 0.7128], ["N", 0.1617, 0.8194, 0.9602], ["O", 0.2895, 0.9292, 0.7982], ["Ta", 0.6587, 0.0375, 0.7933], ["O", 0.8218, 0.346, 0.8566], ["O", 0.3436, 0.6817, 0.9586], ["N", 0.8393, 0.4772, 0.6954], ["Mg", 0.4889, 0.693, 0.8364], ["O", 0.7027, 0.1674, 0.6913], ["Mg", 0.1512, 0.9866, 0.8214], ["O", 0.8308, 0.2307, 0.7993], ["O", 0.9969, 0.1848, 0.9147], ["Ta", 0.58, 0.5399, 0.8755], ["O", 0.312, 0.6414, 0.6414], ["Ta", 0.2797, 0.5122, 0.7796], ["Ta", 0.3967, 0.9459, 0.829], ["Mg", 0.4296, 0.9494, 0.7272], ["O", 0.8732, 0.8854, 0.9073], ["O", 0.1704, 0.8275, 0.6404], ["O", 0.0051, 0.3272, 0.6882], ["O", 0.8161, 0.6634, 0.9586], ["Ta", 0.9243, 0.6767, 0.8314], ["Ta", 0.8153, 0.996, 0.9352], ["O", 0.4973, 0.4912, 0.9651], ["Mg", 0.7057, 0.5251, 0.6707], ["N", 0.8719, 0.3517, 0.9117], ["O", 0.1954, 0.9644, 0.9069], ["N", 0.8449, 0.1742, 0.9602], ["N", 0.5727, 0.4526, 0.7443], ["Mg", 0.5057, 0.8617, 0.9365], ["O", 0.5748, 0.1175, 0.8233], ["Mg", 0.1604, 0.1677, 0.9383], ["Ta", 0.1731, 0.4956, 0.6672], ["Ta", 0.0139, 0.8384, 0.6543], ["O", 0.0629, 0.0806, 0.7986], ["O", 0.9668, 0.2253, 0.7475], ["O", 0.3005, 0.146, 0.9603], ["Ta", 0.4071, 0.3573, 0.7248], ["O", 0.031, 0.8404, 0.6939], ["O", 0.5239, 0.5468, 0.9155], ["Mg", 0.1413, 0.7574, 0.7731], ["O", 0.2073, 0.4894, 0.9136], ["Mg", 0.0156, 0.4415, 0.8337], ["O", 0.7509, 0.3513, 0.7468], ["O", 0.9656, 0.5543, 0.8074], ["Mg", 0.8767, 0.2018, 0.8793], ["N", 0.6738, 0.3308, 0.6462], ["O", 0.9612, 0.6324, 0.7467], ["O", 0.3076, 0.803, 0.91], ["Mg", 0.995, 0.8341, 0.9349], ["O", 0.0284, 0.6731, 0.9101], ["N", 0.8461, 0.683, 0.6433], ["Ta", 0.9816, 0.1935, 0.7867], ["O", 0.4533, 0.5771, 0.7986], ["N", 0.8006, 0.9879, 0.7831], ["Mg", 0.6472, 0.3243, 0.8369], ["Mg", 0.3386, 0.8161, 0.6648], ["O", 0.7484, 0.6546, 0.7053], ["O", 0.4856, 0.3495, 0.6875], ["Mg", 0.083, 0.7015, 0.7128], ["Ta", 0.7812, 0.5353, 0.7306], ["O", 0.2792, 0.4109, 0.7462], ["Ta", 0.4843, 0.1626, 0.6638], ["N", 0.3051, 0.0186, 0.8548], ["N", 0.675, 0.8586, 0.9579], ["N", 0.1572, 0.1501, 0.6989], ["Ta", 0.2292, 0.3911, 0.882], ["O", 0.171, 0.3356, 0.9601], ["O", 0.5042, 0.8793, 0.6946], ["N", 0.2647, 0.2511, 0.8985], ["O", 0.2473, 0.6537, 0.7713], ["N", 0.0228, 0.8433, 0.8586], ["Ta", 0.8459, 0.8719, 0.8656], ["Ta", 0.8935, 0.8733, 0.7822], ["Ta", 0.9914, 0.3283, 0.9396], ["Ta", 0.8688, 0.4878, 0.887], ["O", 0.8175, 0.9863, 0.6911], ["O", 0.3666, 0.047, 0.696], ["N", 0.6497, 0.7327, 0.8658], ["Ta", 0.6544, 0.5109, 0.9421], ["Mg", 0.7708, 0.194, 0.7324], ["O", 0.9897, 0.9974, 0.9578], ["Ta", 0.369, 0.1653, 0.8856], ["O", 0.1648, 0.3234, 0.6419], ["N", 0.0401, 0.5061, 0.9605]]}, "definitions": "The barrier for holes is the channel's valence edge less the insulator's, and that for electrons is the insulator's conduction edge less the channel's. By our own rule, the glass's valence edge passes over one filled level for every 20 anions, which in oxides usually puts it 0.2 to 0.7 eV under the highest, and with nitrogen can put it further. Its conduction edge passes over up to as many empty levels that are spread over fewer than ten atoms.", "run_times": ["r²SCAN and HSE06 on the channel's crystal (4 atoms): 11 s on 16 vCPUs (Intel Xeon).", "melt, quench and vibrations of the glass with PET-MAD, 6 runs (111 atoms): 2,278 to 2,385 s each on 4 vCPUs (AMD EPYC).", "r²SCAN relaxation of the glass in the DFT code, 6 runs (111 atoms): 126 to 722 s each on 16 vCPUs (AMD EPYC, Intel Xeon).", "levels of the glass in the DFT code, once with HSE06 and twice with dielectric-dependent PBE0, 6 runs (111 atoms): 217 to 468 s each on 16 vCPUs (AMD EPYC, Intel Xeon).", "melt and quench of the insulator on the channel with PET-MAD, 10 runs (297 atoms): 1,344 to 1,800 s each on 16 vCPUs (AMD EPYC, Intel Xeon).", "r²SCAN relaxation of the stack in the DFT code, 10 runs (387 atoms): 414 to 1,627 s each on 16 vCPUs (AMD EPYC, Intel Xeon)."]}